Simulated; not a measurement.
{"formula": "ScFeRu4Ga2", "space_group": "P4/mmm", "property": "magnetocrystalline anisotropy and orbital moments", "method": {"name": "r²SCAN with spin–orbit coupling, in the projected form, by second variation, summed by tetrahedra", "program": "dft", "known_error": "On 20 ferromagnetic metals in our tests, given their measured structures and orders, it had the measured easy direction for 16 and the anisotropy constant within a factor of two for 10, but another order can reverse its sign. r²SCAN has no unique form for spins that can tilt. On 60 random magnets with small cells, in the DFT code but with smearing, older PAW data and coarser k-meshes, the spin–orbit part in its multicollinear form, which we trust less, differed from the projected form's by a median of 21%, and had the other sign for 6. In the projected form, second variation came within 10% of self-consistent runs for 56 of the 58 of those that had both."}, "notes": ["In the calculated order, spins are opposed in half of the Fe–Fe pairs at 4.27 Å and in all at 6.04 Å. The real crystal's pattern can be another.", "The anisotropy is for 0 K, and includes the dipolar energy. We haven't tested the orbital moments against measurements.", "The remaining notes are on the crystal's structure and ground state.", "r²SCAN can give a metal moments that are too large, or that the real one lacks, and can choose the wrong order."], "structure": {"cell": {"a": 4.27, "c": 6.119}, "sites": [["Sc", "1a", 0, 0, 0], ["Fe", "1d", 0.5, 0.5, 0.5], ["Ru", "4i", 0, 0.5, 0.267], ["Ga", "1b", 0, 0, 0.5], ["Ga", "1c", 0.5, 0.5, 0]], "relaxed_in": "r²SCAN", "starting_structure": "a calculated one from the Open Quantum Materials Database"}, "values": {"anisotropy_constant_MJ_per_m3": 0.67, "anisotropy_energy_meV_per_magnetic_atom": 0.47, "easy_axis": "c", "hard_axis": "a", "direction_is_clear_of_the_k_point_error": true, "orbital_moments_μB": {"spins along c": {"Fe": 0.056, "Ru": -0.014}, "spins along b": {"Fe": 0.056, "Ru": -0.012}}}, "ground_state": {"method": "r²SCAN", "program": "dft", "energy_above_hull_meV_per_atom": 0, "magnetic_order": "antiferromagnetic"}, "notes_on_the_results": {"notes": ["Spin–orbit coupling is added to the collinear state by second variation. In r²SCAN the spin moments within atomic spheres are Fe ±2.84; Ru ±0.04 and 0.00 μB.", "The easiest direction is c. Spins along b cost 0.47 meV per magnetic atom more, and along a, the hardest, 0.49. The barrier between the first two is K = 0.67 MJ/m³, to within about 0.08 from the k-points and how they are summed. The order has less symmetry than the crystal, and this is for the domain whose spins are reversed by the shortest step along b and kept by that along a.", "In meV per magnetic atom, the energy along b less that along c is made of +0.336 from spin–orbit coupling in second variation with smearing, +0.114 from removing the smearing and +0.015 from the dipolar fields between the atoms (without a sample's shape). Half the change in each element's spin–orbit energy is Sc −0.001, Fe −0.047, Ru +0.323, Ga +0.000. That splits what two elements cause together equally between them, and would add up to the first part if second order were exact.", "Orbital moments are means over a site's atoms, projected on orthogonalised (Löwdin) atomic orbitals, in second variation, and positive where parallel to the atom's spin.", "The dipolar part is summed over the spin density of the run without spin–orbit coupling. It leaves out each atom's field on itself, taking an atom to be all the points that lie nearest to it.", "In its projected form, r²SCAN sees the spin density only along the direction that is being tested, so a tilt of the spins away from that direction has no exchange field.", "The finest k-mesh has 6,075 points. The directions' energies are summed on it by tetrahedra, which have no smearing but converge more slowly with the k-mesh. The density, the spin and orbital moments and the elements' shares have a Gaussian smearing of 0.1 eV. The PAW data and the cutoff, of 561 eV, are the defaults of the DFT code."]}, "run_times": {"this_property": ["r²SCAN single point (16 atoms, 225 k-points, spin-polarised): 58 s on 8 vCPUs (Intel Xeon).", "NumPy and SciPy, dipolar sum over the spin density: 11 s on 8 vCPUs (Intel Xeon).", "r²SCAN single point with force-theorem magnetic anisotropy, continued from the converged state, 2 runs (16 atoms, 225 k-points, spin-polarised): 13 min (1,800-point k-mesh for the non-self-consistent bands) and 28 min (6,075-point k-mesh for the non-self-consistent bands) on 8 vCPUs (Intel Xeon).", "Together these used 5.6 vCPU-hours."]}}